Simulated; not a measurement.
{"formula": "Li2Al2Te3Se", "space_group": "C2", "property": "effective masses", "method": {"name": "r²SCAN+rVV10 without spin–orbit coupling or phonons, as the bare bands' conductivity masses, averaged over each edge's carriers at 300 K", "program": "The DFT code and BoltzTraP2 26.3.1", "known_error": "In our tests against HSE06 with spin–orbit coupling, r²SCAN's mean masses were 8% off for the electrons of 12 semiconductors and 13% off for the holes of nine, which were mostly too light."}, "notes": ["A carrier's mass is the harmonic mean over directions.", "The distance to the next band is the least at one k-point, among the states within 0.1 eV of the edge.", "Spin–orbit coupling on its heavy atoms can change the masses markedly.", "The remaining notes are on the crystal's structure and ground state.", "The gap in r²SCAN+rVV10 is typically 20 to 30% too narrow, by our tests.", "With spin–orbit coupling a gap in r²SCAN+rVV10 is usually too narrow, so it needn't be nearer the real one than the gap without."], "values": {"electron_mass_mₑ": 0.38, "electron_masses_by_direction_mₑ": {"at 2° from the normal to the bc plane": 0.44, "across that direction": 0.36}, "electron_density_of_states_mass_mₑ": 0.38, "effective_density_of_conduction_states_at_300_K_per_cm3": 5.8e+18, "conduction_bottom_at": "Γ", "distance_to_the_next_conduction_band_eV": 0.56, "hole_mass_mₑ": 0.83, "hole_masses_by_direction_mₑ": {"at 17° from a": 0.35, "along b": 1.7, "at 17° from the normal to the ab plane": 5.3}, "hole_density_of_states_mass_mₑ": 1.5, "effective_density_of_valence_states_at_300_K_per_cm3": 4.6e+19, "valence_top_at": "Γ", "distance_to_the_next_valence_band_eV": 0.14}, "structure": {"cell": {"a": 12.931, "b": 6.276, "c": 6.175, "beta": 117.28}, "sites": [["Li", "4c", 0.1144, 0, 0.8474], ["Al", "4c", 0.1215, 0.5286, 0.3821], ["Te", "2a", 0, 0.291, 0], ["Te", "4c", 0.2498, 0.2726, 0.7392], ["Se", "2b", 0, 0.7406, 0.5]], "relaxed_in": "r²SCAN+rVV10", "starting_structure": "a calculated one from the Open Quantum Materials Database"}, "ground_state": {"method": "r²SCAN+rVV10", "program": "dft", "energy_above_hull_meV_per_atom": 8, "magnetic_order": "none"}, "run_times": {"this_property": ["r²SCAN+rVV10 single point with band energies, 5 runs (8 atoms, 48 k-points): from 10 s (bands at 292 k-points) to 27 s (bands at 320 k-points) on 16 vCPUs, summing to 85 s.", "r²SCAN+rVV10 single point with band energies (8 atoms, 48 k-points, bands at 19 k-points): 15 s on 4 vCPUs (Intel Xeon).", "BoltzTraP2, band interpolation and Boltzmann transport (8 atoms, 7 bands, 609 irreducible k-points): 38 s on 4 vCPUs (AMD EPYC).", "Together these used 26 vCPU-minutes."]}}